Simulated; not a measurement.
{"formula": "LaMg11Rh", "space_group": "C2/m", "property": "optical response and colour of a metal", "method": {"name": "r²SCAN", "program": "dft", "known_error": "In our tests on 21 metals, its reflectance near 633 nm missed the measured one by 4 percentage points in the median, but by 19 to 28 in copper, TiN and AuAl₂, and in an earlier test by 38 in VN."}, "notes": ["The spectrum is that of independent particles, without local fields or spin–orbit coupling. The free electrons' damping isn't calculated, but taken as 0.1 eV. The transitions between bands are smeared by 0.1 eV, and their lifetimes, which would smooth peaks and dips, are left out.", "A reflectance is a flat surface's at normal incidence, and the colour is that of its mirror reflection in daylight. They and ε are means over polarisations. The film is free-standing and has that mean ε, and the sunlight is AM1.5G. The sphere is far smaller than the wavelength, and a value for a range is a mean over photon energy. The dip is the lowest clear local minimum from 390 to 750 nm, and its place is only rough.", "r²SCAN misplaces the f levels of La, so the transitions from or to them are unreliable.", "The lowest plasmon is taken as the first energy at which ε₁ rises through zero with an ε₂ under 2, or under 5 if that zero is sharp. The strongest peak of energy loss can lie far higher. Over 8 eV ε₁ often grazes zero, so the plasmon can be many eV wide, and another zero could have counted. Its energy hasn't been tested against measurement."], "values": {"unscreened_plasma_energy_of_free_electrons_eV": 3.76, "least_unscreened_plasma_energy_over_polarisations_eV": 3.46, "polarisation_of_plasmon_and_onset": "in the direction in which the crystal conducts best", "lowest_plasmon_eV": 11.39, "interband_onset_eV": null, "reflectance_percent": {"450 nm": 62, "550 nm": 68, "633 nm": 71, "650 nm": 71}, "permittivity_at_633_nm": {"ε1": -15, "ε2": 18}, "dip_in_reflectance": {"wavelength_nm": 460, "reflectance_percent": 62}, "interband_ε2": {"0.5 eV": 116, "0.75 eV": 63, "1 eV": 41, "1.25 eV": 31, "1.5 eV": 27, "2 eV": 17, "3 eV": 11, "5 eV": 2.4}, "plasmonic_quality_−ε1/ε2_at_633_nm": 0.83, "colour_CIELAB": {"L*": 86, "a*": 1, "b*": 5, "C*": 5}, "sunlight_absorbed_by_an_opaque_piece_percent": 29, "daylight_through_a_10_nm_film_percent": 26, "width_of_hyperbolic_range_eV": 0.0, "absorption_of_a_small_sphere_in_water_um2_per_um3": {"400 to 700 nm": 17, "700 to 1350 nm": 4.0}, "mean_interband_ε2_from_800_to_2500_nm": 49}, "structure": {"cell": {"a": 5.688, "b": 14.277, "c": 7.705, "beta": 110.46}, "sites": [["La", "2a", 0, 0, 0], ["Mg", "2c", 0, 0, 0.5], ["Mg", "4e", 0.25, 0.25, 0], ["Mg", "8j", 0.0964, 0.3971, 0.2259], ["Mg", "8j", 0.1977, 0.1673, 0.3626], ["Rh", "2d", 0, 0.5, 0.5]], "relaxed_in": "r²SCAN", "starting_structure": "a calculated one from the Alexandria database"}, "ground_state": {"method": "r²SCAN", "program": "dft", "energy_above_hull_meV_per_atom": 29, "magnetic_order": "none"}, "notes_on_the_results": {"notes": ["The free electrons' plasma energy is 3.76 eV (4.1 at 9° from a, 3.7 nearly perpendicular to the ab plane and 3.5 along b). The plasmon is given for light polarised in the direction in which the crystal conducts best. With the transitions between bands, the lowest plasmon lies at 11.39 eV, where that polarisation's ε₁ rises through zero and ε₂, with the free electrons' part, is 0.30.", "For light polarised in the direction in which the crystal conducts best, the ε₂ of the transitions between bands is already over 1 at 0.3 eV, the lowest energy that is looked at, so no onset is given. A clear window, in which it stays under 1 just above the plasmon, is looked for only where the plasmon lies under 5 eV.", "At 633 nm, depending on the polarisation, the reflectance runs from 70 to 74%, a contrast of 4 points.", "The absorption of a small sphere of it in water has no strong, clear peak between 0.5 and 5 eV, but rises to 210 μm² per μm³ by 5 eV. The sphere's plasmon needs ε₁ near −3.5 and a small ε₂."]}, "run_times": {"this_property": ["r²SCAN single point with independent-particle optics (13 atoms, 240 k-points, 100 empty bands, k·p interpolation between the k-points): 17 min on 16 vCPUs (AMD EPYC)."]}}